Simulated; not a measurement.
{"formula": "MgInRhO4", "space_group": "P4_122", "property": "band gap", "method": {"name": "HSE06, without phonons or spin–orbit coupling, but for the values that name the coupling", "program": "dft", "known_error": "In our tests on 13 compounds of Ru, Rh or Os without moments, to which it gave under 2.3 eV, HSE06's gap was always wider than the measured one, by 0.35 eV on average."}, "notes": ["If this gap lies between the filled and the empty d levels of Rh, excitations within that shell can absorb light far below it."], "values": {"band_gap_eV": 3.28, "gap_type": "indirect", "valence_top_at": "M", "conduction_bottom_at": "Γ", "least_direct_gap_eV": 3.42, "least_direct_gap_at": "M", "band_gap_with_spin_orbit_eV": 3.28}, "structure": {"cell": {"a": 6.176, "c": 8.728}, "sites": [["Mg", "4c", 0.2535, 0.2535, 0.375], ["In", "4a", 0, 0.2577, 0], ["Rh", "4b", 0.5, 0.2564, 0], ["O", "8d", 0.0194, 0.2605, 0.7513], ["O", "8d", 0.2623, 0.4893, 0.986]], "relaxed_in": "r²SCAN", "starting_structure": "a calculated one from the Open Quantum Materials Database"}, "ground_state": {"method": "r²SCAN", "program": "dft", "energy_above_hull_meV_per_atom": 18, "band_gap_eV": 1.88, "magnetic_order": "none"}, "notes_on_the_results": {"notes": ["Spin–orbit coupling doesn't change the gap in r²SCAN on this structure, and so is taken not to change HSE06's."]}, "run_times": {"this_property": ["HSE06 single point (28 atoms, 32 k-points): 32 s on 16 vCPUs (AMD EPYC).", "r²SCAN+SOC single point with band energies (28 atoms, 36 k-points, with a search for the band edges over many further k-points): 96 s on 16 vCPUs (AMD EPYC).", "Together these used 34 vCPU-minutes.", "Of these, the runs added for a study of the band edges with spin–orbit coupling (methods run: r²SCAN+SOC) used 26 vCPU-minutes.", "A calculation may also rest on runs that weren't added for it."]}}